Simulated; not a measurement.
{"formula": "Li2AgBiBr6", "space_group": "C2", "property": "Bader charges", "method": {"name": "r²SCAN+rVV10, with Bader's analysis of the density", "program": "our DFT code", "known_error": "In our tests on over 100 crystals, our DFT code's and VASP's mean charges of an element differed by 0.01 e in the median, and by about 0.3 e at most, in perchlorates, where our DFT code's match a calculation with all the electrons."}, "notes": ["A Bader charge is not an oxidation state: in a salt it's usually smaller, and in an alloy it also counts how the atoms share the space.", "Our own script averages the atoms' charges, and gives any maximum of the density on a bond between two like atoms of a non-metal or metalloid to those atoms.", "The values leave out spin–orbit coupling.", "The remaining notes are on the crystal's structure and ground state.", "r²SCAN+rVV10 puts Cu's and Ag's filled d levels too high, so such a compound's gap is typically 1 to 2 eV too narrow, and can close.", "With spin–orbit coupling a gap in r²SCAN+rVV10 is usually too narrow, so it needn't be nearer the real one than the gap without."], "values": {"mean_charges_e": {"Li": 0.91, "Ag": 0.54, "Bi": 1.5, "Br": -0.64}, "mean_basin_volumes_Å3": {"Li": 3.9, "Ag": 19.6, "Bi": 21.6, "Br": 36.6}}, "structure": {"cell": {"a": 6.888, "b": 12.019, "c": 6.92, "beta": 109.33}, "sites": [["Li", "2a", 0, 0, 0], ["Li", "2a", 0, 0.3399, 0], ["Ag", "2b", 0, 0.5075, 0.5], ["Bi", "2a", 0, 0.6687, 0], ["Br", "4c", 0.2327, 0.1661, 0.2413], ["Br", "4c", 0.2505, 0.4957, 0.2449], ["Br", "4c", 0.2462, 0.3416, 0.7618]], "relaxed_in": "r²SCAN+rVV10", "starting_structure": "a calculated one, made by putting other elements into a structure from the Materials Project or the Crystallography Open Database and relaxing it with the learned potential PET-OMat"}, "ground_state": {"method": "r²SCAN+rVV10", "program": "our DFT code", "energy_above_hull_meV_per_atom": 6, "magnetic_order": "none"}, "run_times": {"this_property": ["Our DFT code, r²SCAN+rVV10 single point with Bader charges (10 atoms, 160 k-points): 10 s on 16 vCPUs (AMD EPYC)."]}}